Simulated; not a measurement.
{"series": "Loss of NEtMe from Bi(NEtMe)Z2 as a radical, in the gas", "what_changes": "the ligand Z, which stays", "about": "These values are gathered from the members' own records, and the series may have further members that aren't given here. A pair of members is compared in the methods that have both. The methods disagree on it if two put it in opposite orders, each by more than any stated margin, and it's otherwise too close to tell if one is within that margin. Signs are counted likewise. A percentage is null where the mean size is within the margin. Agreement between methods doesn't show that they're right.", "quantities": [{"quantity": "the reaction's enthalpy at 298 K, in kJ/mol", "methods_and_checks": ["Single points, in Gaussian bases, on PBE0-D3(BJ) structures, with shared vibrational and spin–orbit terms. CCSD(T) is in a triple-zeta basis, with MP2's correction to quadruple zeta. A member may never have been made. The check that follows covers only the members that are marked as within it. On 36 measured main-group bond enthalpies (nearly all to H, halogens or alkyls, and none of them to Ga or In), ωB97M-V is off by a mean of 10 kJ/mol (3.1%), and passes the marks that were set beforehand."], "members": [{"member": "BiH2(NEtMe) (Z = H)", "ωB97M-V": 158.4, "PBE0-D3(BJ)": 154.8, "r²SCAN-D4": 143.0, "ωB97M(2)": 170.8, "CCSD(T)": 170.1}, {"member": "BiMe2(NEtMe) (Z = Me)", "ωB97M-V": 173.4, "PBE0-D3(BJ)": 167.5, "r²SCAN-D4": 158.3, "ωB97M(2)": 186.2, "CCSD(T)": 186.6}, {"member": "BiCl2(NEtMe) (Z = Cl)", "ωB97M-V": 181.5, "PBE0-D3(BJ)": 178.7, "r²SCAN-D4": 170.0, "ωB97M(2)": 196.8, "CCSD(T)": 196.1}, {"member": "Bi(NEtMe)3 (Z = NEtMe, ethylmethylamido)", "ωB97M-V": 186.6, "PBE0-D3(BJ)": 179.1, "r²SCAN-D4": 167.6, "ωB97M(2)": 197.6, "CCSD(T)": 198.1}], "agreement": {"margin": 4.0, "all methods": {"on_each_member's_sign": {"agree": 4, "disagree": 0}, "on_each_pair's_order": {"agree": 5, "disagree": 0, "too_close_to_tell": 1}}, "PBE0-D3(BJ) against ωB97M-V": {"on_each_member's_sign": {"agree": 4, "disagree": 0}, "on_each_pair's_order": {"agree": 5, "disagree": 0, "too_close_to_tell": 1}, "mean_difference": -4.95, "mean_absolute_difference_as_percent_of_the_mean_size": 2.8, "mean_absolute_difference_in_changes_between_members_as_percent_of_their_mean_size": 17.7}, "r²SCAN-D4 against ωB97M-V": {"on_each_member's_sign": {"agree": 4, "disagree": 0}, "on_each_pair's_order": {"agree": 5, "disagree": 0, "too_close_to_tell": 1}, "mean_difference": -15.2, "mean_absolute_difference_as_percent_of_the_mean_size": 8.7, "mean_absolute_difference_in_changes_between_members_as_percent_of_their_mean_size": 24.6}, "ωB97M(2) against ωB97M-V": {"on_each_member's_sign": {"agree": 4, "disagree": 0}, "on_each_pair's_order": {"agree": 5, "disagree": 0, "too_close_to_tell": 1}, "mean_difference": 12.9, "mean_absolute_difference_as_percent_of_the_mean_size": 7.4, "mean_absolute_difference_in_changes_between_members_as_percent_of_their_mean_size": 14.3}, "CCSD(T) against ωB97M-V": {"on_each_member's_sign": {"agree": 4, "disagree": 0}, "on_each_pair's_order": {"agree": 5, "disagree": 0, "too_close_to_tell": 1}, "mean_difference": 12.7, "mean_absolute_difference_as_percent_of_the_mean_size": 7.3, "mean_absolute_difference_in_changes_between_members_as_percent_of_their_mean_size": 11.7}}}, {"quantity": "the length of the bond that breaks, in Å", "methods_and_checks": ["Relaxed in PBE0-D3(BJ), in the DFT code. On 33 measured gas-phase bond lengths, PBE0-D3(BJ) is off by a mean of 0.009 Å (0.5%), and passes the marks that were set beforehand."], "members": [{"member": "BiH2(NEtMe) (Z = H)", "PBE0-D3(BJ)": 2.153}, {"member": "BiMe2(NEtMe) (Z = Me)", "PBE0-D3(BJ)": 2.181}, {"member": "BiCl2(NEtMe) (Z = Cl)", "PBE0-D3(BJ)": 2.11}, {"member": "Bi(NEtMe)3 (Z = NEtMe, ethylmethylamido)", "PBE0-D3(BJ)": 2.137}]}]}